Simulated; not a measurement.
{"formula": "La2ThPaN4", "space_group": "P2/m", "property": "relaxed structure and formation energy", "method": {"name": "r²SCAN", "program": "dft", "known_error": "On compounds of Pa to Cm in our tests, with or without rVV10, it missed over 50 measured formation enthalpies by 0.07 to 0.08 eV per atom and 147 volumes by 2.2% on average. Its competing phases and elements may have used any of our builds. Put on one zero, their energies agreed within 0.13 meV per atom in nine of ten, but about one magnetic run in fifty ended in another state."}, "notes": ["A learned potential took the relaxation's first steps, and DFT finished it. No distortion of lower symmetry was looked for, except any that an order of spins or orbitals brings, so the crystal may be unstable against one.", "The values with spin–orbit coupling rest on a further run, with no atom moved. All the others leave it out. With Pa to Cm we haven't tested the coupling's effect on the formation energy against measurement, and it can differ much between functionals and between programs.", "The hull is built from a list of measured and predicted phases of these elements, in the same method. Most of those were relaxed by a learned potential and then loosely by DFT, which in a few left the potential's cell as it was.", "In our tests the cohesive energies of Th to Cm missed by up to 1 eV per atom.", "The states at the Fermi level are averaged over about 0.1 eV.", "A label such as La1 counts that element's sites, in the structure's order.", "Our list of phases has no other structure of this formula, so none was compared.", "Few compounds of Pa have been made, so a missing competing phase is likelier than usual.", "Thorium and protactinium have no stable isotopes, so this crystal is radioactive.", "DFT can miss strong correlation in the 5f bands of protactinium, so the real states at the Fermi level may be quite different."], "structure": {"cell": {"a": 6.316, "b": 3.638, "c": 6.363, "beta": 109.19}, "sites": [["La", "1a", 0, 0, 0], ["La", "1e", 0.5, 0.5, 0], ["Th", "1f", 0, 0.5, 0.5], ["Pa", "1g", 0.5, 0, 0.5], ["N", "2m", 0.2566, 0, 0.7117], ["N", "2n", 0.2808, 0.5, 0.2947]], "relaxed_in": "r²SCAN", "before_relaxation": {"source": "a calculated one from the Alexandria database", "space_group": "P2/m", "cell": {"a": 6.326, "b": 3.645, "c": 6.361, "beta": 109.22}, "sites": [["La", "1a", 0, 0, 0], ["La", "1e", 0.5, 0.5, 0], ["Th", "1f", 0, 0.5, 0.5], ["Pa", "1g", 0.5, 0, 0.5], ["N", "2m", 0.257, 0, 0.7132], ["N", "2n", 0.2801, 0.5, 0.2932]]}}, "values": {"formation_energy_eV_per_atom": -1.728, "energy_above_hull_meV_per_atom": 4, "cohesive_energy_eV_per_atom": 6.64, "band_gap_eV": 0.0, "states_at_fermi_level_per_eV_per_atom": 0.4, "unenhanced_sommerfeld_coefficient_mJ_per_K2_per_mol_of_atoms": 0.93, "density_g_per_cm3": 9.58, "volume_Å3_per_atom": 17.26, "magnetic_order": "none", "formation_energy_with_spin_orbit_eV_per_atom": -1.738, "band_gap_with_spin_orbit_eV": 0.0, "states_at_fermi_level_with_spin_orbit_per_eV_per_atom": 0.4, "dimensions_of_bonding": 3, "is_polar": false, "nearest_neighbours_Å": {"Pa–N": 2.35, "Th–N": 2.51, "La–N": 2.67}, "neighbours": {"La1": "6 N (4 at 2.79 and 2 at 2.82 Å), 6 La at 3.64 Å, 4 Th at 3.66 Å and 2 Pa at 3.67 Å [LaN₆ octahedron, angles 81 to 99°]", "La2": "6 N (2 at 2.67 and 4 at 2.68 Å), 6 La at 3.64 Å, 4 Pa at 3.66 Å and 2 Th at 3.67 Å [LaN₆ octahedron, angles 80 to 100°]", "Th": "6 N (4 at 2.51 and 2 at 2.52 Å), 2 Th at 3.64 Å, 4 Pa at 3.64 Å and 6 La (4 at 3.66 and 2 at 3.67 Å) [ThN₆ octahedron, angles 81 to 99°]", "Pa": "6 N (2 at 2.35 and 4 at 2.40 Å), 2 Pa at 3.64 Å, 4 Th at 3.64 Å and 6 La (4 at 3.66 and 2 at 3.67 Å) [PaN₆ octahedron, angles 81 to 99°]", "N1": "1 Pa at 2.35 Å, 2 Th at 2.51 Å and 3 La (2 at 2.68 and 1 at 2.82 Å)", "N2": "2 Pa at 2.40 Å, 1 Th at 2.52 Å and 3 La (1 at 2.67 and 2 at 2.79 Å)"}, "lowest_mixture_of_other_formulas": [{"formula": "La3Th2PaN6", "space_group": "C2/m", "share_of_atoms": 0.5, "formation_energy_eV_per_atom": -1.721, "structure_is_from": "Alexandria"}, {"formula": "La3ThPa2N6", "space_group": "C2/m", "share_of_atoms": 0.5, "formation_energy_eV_per_atom": -1.742, "structure_is_from": "Alexandria"}], "energy_above_that_mixture_meV_per_atom": 4}, "notes_on_the_results": {"notes": ["Through its 6 N, La1 shares edges with 6 La, 4 Th and 2 Pa, and corners with 6 Pa. Through its 6 N, La2 shares edges with 6 La, 2 Th and 4 Pa, and corners with 6 Th. Through its 6 N, Th shares edges with 6 La, 2 Th and 4 Pa, and corners with 6 La. Through its 6 N, Pa shares edges with 6 La, 4 Th and 2 Pa, and corners with 6 La.", "The formation energy is relative to double hcp La, fcc Th, tetragonal Pa and N₂ molecules.", "No lower state came from starting with parallel or opposed spins."]}, "run_times": {"relaxation_and_ground_state": ["The learned potential PET-MAD, first guess at the structure, which DFT may not use (8 atoms): 12 s on 4 vCPUs (Intel Xeon).", "r²SCAN single point, 8 runs (8 atoms): from 12 s (240 k-points, light settings) to 34 s (240 k-points, spin-polarised, light settings) on 4 vCPUs (Intel Xeon), summing to 3.3 min.", "r²SCAN single point, 5 runs: from 10 s to 30 s (both of those: 16 atoms, 120 k-points, spin-polarised, light settings) on 16 vCPUs, summing to 86 s.", "r²SCAN relaxation (8 atoms, 250 k-points, 5 steps): 10 s on 16 vCPUs (Intel Xeon).", "r²SCAN single point with band energies (8 atoms, 336 k-points, bands at 446 k-points): 15 s on 16 vCPUs (Intel Xeon).", "r²SCAN single point with density of states (8 atoms, 128 k-points, 1,024-point k-mesh for the density of states): 20 s on 16 vCPUs (Intel Xeon).", "r²SCAN+SOC single point with density of states (8 atoms, 128 k-points, 1,024-point k-mesh for the density of states): 34 s on 16 vCPUs (Intel Xeon).", "Together these used 58 vCPU-minutes."]}}